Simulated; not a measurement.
{"formula": "Zr2ON2", "space_group": "P1", "property": "relaxed structure and formation energy", "method": {"name": "r²SCAN", "program": "dft", "known_error": "On compounds other than oxides and halides in our tests, it missed measured formation enthalpies by 0.06 eV per atom and volumes by 1.6% on average. Its competing phases and elements may have used any of our builds. Put on one zero, their energies agreed within 0.13 meV per atom in nine of ten, but about one magnetic run in fifty ended in another state."}, "notes": ["A learned potential took the relaxation's first steps, and DFT finished it. No distortion of lower symmetry was looked for, except any that an order of spins or orbitals brings, so the crystal may be unstable against one.", "The hull is built from a list of measured and predicted phases of these elements, in the same method. Most of those were relaxed by a learned potential and then loosely by DFT, which in a few left the potential's cell as it was.", "In our tests the cohesive energies of 22 transition metals missed by 0.4 eV per atom on average, and a compound carries its elements' errors in proportion.", "A label such as Zr1 counts that element's sites, in the structure's order.", "The formation energy is relative to ω-Zr (lower in r²SCAN than its usual form), O₂ molecules and N₂ molecules.", "The gap in r²SCAN is typically 20 to 30% too narrow, by our tests."], "structure": {"cell": {"a": 8.772, "b": 8.78, "c": 8.795, "alpha": 109.42, "beta": 109.53, "gamma": 109.35}, "sites": [["Zr", "1a", 0, 0, 0], ["Zr", "1a", 0.0042, 0.5055, 0.5026], ["Zr", "1a", 0.0337, 0.2443, 0.7178], ["Zr", "1a", 0.2164, 0.4658, 0.1888], ["Zr", "1a", 0.2394, 0.7137, 0.9701], ["Zr", "1a", 0.2614, 0.2131, 0.4712], ["Zr", "1a", 0.2808, 0.9662, 0.749], ["Zr", "1a", 0.4579, 0.1789, 0.2202], ["Zr", "1a", 0.4992, 0.9272, 0.4409], ["Zr", "1a", 0.5104, 0.4319, 0.9378], ["Zr", "1a", 0.5431, 0.7546, 0.7203], ["Zr", "1a", 0.7271, 0.4648, 0.6903], ["Zr", "1a", 0.7517, 0.7252, 0.4729], ["Zr", "1a", 0.7587, 0.2104, 0.9663], ["Zr", "1a", 0.7832, 0.9581, 0.2515], ["Zr", "1a", 0.9661, 0.6713, 0.2194], ["O", "1a", 0.015, 0.2465, 0.455], ["O", "1a", 0.028, 0.9476, 0.2411], ["O", "1a", 0.2872, 0.6937, 0.7294], ["O", "1a", 0.3, 0.4916, 0.9825], ["O", "1a", 0.4716, 0.4862, 0.7069], ["O", "1a", 0.5241, 0.9503, 0.1949], ["O", "1a", 0.5287, 0.2354, 0.0238], ["O", "1a", 0.7195, 0.4368, 0.4163], ["N", "1a", 0.0256, 0.7551, 0.5053], ["N", "1a", 0.2142, 0.9422, 0.9595], ["N", "1a", 0.2153, 0.7276, 0.2033], ["N", "1a", 0.2446, 0.1753, 0.7013], ["N", "1a", 0.2635, 0.2572, 0.2442], ["N", "1a", 0.4802, 0.6689, 0.4368], ["N", "1a", 0.4921, 0.1845, 0.4798], ["N", "1a", 0.509, 0.9854, 0.6994], ["N", "1a", 0.7042, 0.6831, 0.195], ["N", "1a", 0.7424, 0.9764, 0.0065], ["N", "1a", 0.757, 0.4505, 0.9329], ["N", "1a", 0.785, 0.9887, 0.5124], ["N", "1a", 0.7959, 0.7419, 0.741], ["N", "1a", 0.981, 0.2027, 0.9234], ["N", "1a", 0.983, 0.4754, 0.7383], ["N", "1a", 0.9909, 0.4392, 0.2427]], "relaxed_in": "r²SCAN", "before_relaxation": {"source": "a calculated one from the Materials Project", "space_group": "P1", "cell": {"a": 8.776, "b": 8.783, "c": 8.799, "alpha": 109.42, "beta": 109.54, "gamma": 109.35}, "sites": [["Zr", "1a", 0, 0, 0], ["Zr", "1a", 0.0042, 0.5056, 0.5026], ["Zr", "1a", 0.0337, 0.2443, 0.7177], ["Zr", "1a", 0.2163, 0.4658, 0.1887], ["Zr", "1a", 0.2396, 0.7138, 0.9701], ["Zr", "1a", 0.2615, 0.2134, 0.4712], ["Zr", "1a", 0.2808, 0.9663, 0.749], ["Zr", "1a", 0.4578, 0.1789, 0.2201], ["Zr", "1a", 0.4992, 0.9273, 0.4409], ["Zr", "1a", 0.5104, 0.4319, 0.9377], ["Zr", "1a", 0.5432, 0.7548, 0.7203], ["Zr", "1a", 0.7272, 0.4649, 0.6904], ["Zr", "1a", 0.7515, 0.7251, 0.4727], ["Zr", "1a", 0.7587, 0.2104, 0.9664], ["Zr", "1a", 0.7831, 0.9581, 0.2515], ["Zr", "1a", 0.9661, 0.6715, 0.2194], ["O", "1a", 0.0149, 0.2466, 0.455], ["O", "1a", 0.028, 0.9477, 0.2412], ["O", "1a", 0.2874, 0.6941, 0.7295], ["O", "1a", 0.3, 0.4915, 0.9823], ["O", "1a", 0.4718, 0.4865, 0.707], ["O", "1a", 0.5242, 0.9504, 0.195], ["O", "1a", 0.5286, 0.2352, 0.0236], ["O", "1a", 0.7195, 0.4368, 0.4163], ["N", "1a", 0.0255, 0.7553, 0.5053], ["N", "1a", 0.2141, 0.9422, 0.9595], ["N", "1a", 0.2152, 0.7275, 0.203], ["N", "1a", 0.2447, 0.1754, 0.7011], ["N", "1a", 0.2633, 0.2573, 0.2441], ["N", "1a", 0.4801, 0.6688, 0.4367], ["N", "1a", 0.492, 0.1845, 0.4797], ["N", "1a", 0.5092, 0.9856, 0.6993], ["N", "1a", 0.7041, 0.683, 0.1949], ["N", "1a", 0.7424, 0.9764, 0.0065], ["N", "1a", 0.7571, 0.4505, 0.9328], ["N", "1a", 0.785, 0.9887, 0.5124], ["N", "1a", 0.7961, 0.7421, 0.741], ["N", "1a", 0.981, 0.2027, 0.9234], ["N", "1a", 0.9831, 0.4756, 0.7384], ["N", "1a", 0.9909, 0.4393, 0.2428]]}}, "values": {"formation_energy_eV_per_atom": -2.4, "energy_above_hull_meV_per_atom": 0, "cohesive_energy_eV_per_atom": 7.16, "band_gap_eV": 2.1, "gap_is_direct": false, "least_direct_gap_eV": 2.18, "density_g_per_cm3": 5.76, "volume_Å3_per_atom": 13.05, "magnetic_order": "none", "dimensions_of_bonding": 3, "is_polar": true, "nearest_neighbours_Å": {"Zr–N": 2.08, "Zr–O": 2.13}, "neighbours": {"Zr1, Zr4, Zr9, Zr13, Zr14 and Zr16": "5 N at 2.12 to 2.28 Å and 1 O at 2.22 to 2.31 Å", "Zr2, Zr6, Zr8, Zr10 and Zr15": "3 N at 2.08 to 2.24 Å and 3 O at 2.13 to 2.24 Å", "Zr3, Zr7 and Zr12": "4 N at 2.10 to 2.19 Å and 2 O at 2.27 to 2.36 Å", "Zr5": "3 N (1 at 2.10, 1 at 2.12 and 1 at 2.14 Å) and 3 O (1 at 2.21, 1 at 2.23 and 1 at 2.25 Å) [ZrN₃O₃ octahedron, angles 78 to 104°]", "Zr11": "4 N at 2.15 to 2.21 Å and 2 O at 2.17 and 2.18 Å", "O1, O2, O3, O4, O5, O6, O7 and O8": "4 Zr at 2.13 to 2.36 Å", "N1, N2, N3, N4, N5, N6, N7, N8, N9, N10, N11, N12, N13, N14, N15 and N16": "4 Zr at 2.08 to 2.28 Å"}, "shortest_distances_of_other_pairs_Å": {"Zr–Zr": 3.22}, "lowest_mixture_of_other_formulas": [{"formula": "Zr3O3N2", "space_group": "Cm", "share_of_atoms": 0.533, "formation_energy_eV_per_atom": -2.903, "structure_is_from": "the Materials Project"}, {"formula": "Zr3N4", "space_group": "Pnma", "share_of_atoms": 0.467, "formation_energy_eV_per_atom": -1.806, "structure_is_from": "the Materials Project"}], "energy_above_that_mixture_meV_per_atom": -9}, "notes_on_the_results": {"notes": ["Through its 1 to 3 O and 3 to 5 N, each Zr shares edges with 6 Zr, and corners with 6 Zr (Zr–N/O–Zr 120 to 132°).", "Another structure of this formula, one from the Materials Project in space group P1 too, lies 5 meV per atom below the crystal, which counts as a tie, and has nearly the same volume.", "No moments survive from a start with parallel spins.", "The band gap is indirect, from a point near k = (0.29, 0.24, −0.28) to Γ. The least direct gap lies at Γ. Here k is in the reciprocal axes of the conventional cell."]}, "run_times": {"relaxation_and_ground_state": ["The learned potential PET-MAD, first guess at the structure, which DFT may not use (40 atoms): 22 s on 4 vCPUs (AMD EPYC).", "r²SCAN single point, 2 runs (40 atoms): 28 s (3×3×3 k-mesh, spin-polarised) and 54 s (96 k-points) on 16 vCPUs (AMD EPYC).", "r²SCAN relaxation (40 atoms, 3×3×3 k-mesh, 6 steps): 33 s on 16 vCPUs (AMD EPYC).", "r²SCAN single point with band energies, 3 runs (40 atoms, 3×3×3 k-mesh): from 19 s (bands at 17 k-points) to 70 s (bands at 127 k-points) on 16 vCPUs (AMD EPYC), summing to 1.9 min.", "Together these used 63 vCPU-minutes."]}}